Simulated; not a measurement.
{"formula": "K4PbSi2Se6", "space_group": "C2", "property": "Bader charges", "method": {"name": "r²SCAN+rVV10, with Bader's analysis of the density", "program": "our DFT code", "known_error": "In our tests on over 100 crystals, our DFT code's and VASP's mean charges of an element differed by 0.01 e in the median, and by about 0.3 e at most, in perchlorates, where our DFT code's match a calculation with all the electrons."}, "notes": ["A Bader charge is not an oxidation state: in a salt it's usually smaller, and in an alloy it also counts how the atoms share the space.", "Our own script averages the atoms' charges, and gives any maximum of the density on a bond between two like atoms of a non-metal or metalloid to those atoms.", "The values leave out spin–orbit coupling.", "The remaining notes are on the crystal's structure and ground state.", "The gap in r²SCAN+rVV10 is typically 20 to 30% too narrow, by our tests.", "With spin–orbit coupling a gap in r²SCAN+rVV10 is usually too narrow, so it needn't be nearer the real one than the gap without."], "structure": {"cell": {"a": 7.379, "b": 12.668, "c": 8.493, "beta": 106.64}, "sites": [["K", "2a", 0, 0, 0], ["K", "2a", 0, 0.3093, 0], ["K", "2a", 0, 0.6723, 0], ["K", "2b", 0, 0.1578, 0.5], ["Pb", "2b", 0, 0.8287, 0.5], ["Si", "4c", 0.0469, 0.4924, 0.6441], ["Se", "4c", 0.2114, 0.6465, 0.7255], ["Se", "4c", 0.2163, 0.4843, 0.2649], ["Se", "4c", 0.2374, 0.3481, 0.7295]], "relaxed_in": "r²SCAN+rVV10", "starting_structure": "a calculated one from the Open Quantum Materials Database"}, "values": {"mean_charges_e": {"K": 0.8, "Pb": 0.98, "Si": 1.66, "Se": -1.25}, "mean_basin_volumes_Å3": {"K": 21.7, "Pb": 27.6, "Si": 11.2, "Se": 40.6}}, "ground_state": {"method": "r²SCAN+rVV10", "program": "our DFT code", "energy_above_hull_meV_per_atom": 0, "magnetic_order": "none"}, "run_times": {"this_property": ["Our DFT code, r²SCAN+rVV10 single point with Bader charges (13 atoms, 100 k-points): 17 s on 16 vCPUs (Intel Xeon)."]}}